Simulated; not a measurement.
{"property": "migration barrier of a dopant or an impurity", "host": "HfSiO4", "host_structure": "zircon-type", "guest": "Al", "defect": "interstitial Al", "charge": 3, "unpaired_electrons": 0, "choice_of_charge": "A rough first look in r²SCAN tried the charges +3 and +1. This one was taken as the lowest of those over part of the gap. It needn't be the stable one at a given Fermi level.", "definition": "The highest point of the lowest path that was found on which the guest can travel without end in at least one direction, counted from the defect's lowest form (a form is a relaxed local minimum), at a fixed charge and spin. As for diffusion in equilibrium, the path needn't pass through that form, though a guest that starts there has to get out of it first. The guest may take a host atom's site while that atom stays beside it (within 3.3 Å for the lowest form, unless the path has a lower one, and about 4.7 Å on the way, or 0.3 Å more in the larger cell). It leaves out the energy to form the defect, and any trapping at others.", "method": "Plane-wave PAW DFT in our DFT code, on the host's r²SCAN lattice, with the supercell fixed and all atoms free. Forms were relaxed from many starts and joined by climbing-image elastic bands, in r²SCAN at 420 eV, in 96 sites with one mean-value k-point. The search then went on from its low forms and hops in 324 sites with the Γ point. In all it took 74 relaxations and 43 bands in r²SCAN. r²SCAN's barrier is from single points on the deciding structures, at 520 eV with one mean-value k-point. HSE06's adds to each of those the change from r²SCAN to HSE06 in the 96-site cell, where both relaxed the forms and the bands. HSE06 had no search of its own. The barrier has no spin polarisation. Single points at 420 eV, with the searches' k-points, then tested the lowest form and the highest saddle against r²SCAN's triplet and, if that lay under 2.5 eV above, against a start with opposite spins. Warnings about magnetism can come from those. A charged cell has a uniform background, and no correction, which would nearly cancel in a barrier. There is no zero-point, thermal, spin–orbit or added dispersion term.", "known_errors": "Against measured barriers of interstitials, r²SCAN missed 13 in covalent semiconductors, mostly silicon, by 0.11 eV on average (at worst 0.75 too low); 5 of H, Li and He in TiO₂, SnO₂ and In₂O₃ by 0.42 eV on average (at worst 1.15 too low); and 10 loosely measured ones, most in nitrides, by 0.43 eV on average (at worst 1.15 too low). HSE06 did about as well. None was of a halogen or in HfO₂, ZrO₂ or Al₂O₃, and a measured barrier can include trapping or be along a harder direction. The search can miss a lower form or path. A second one, with other random starts and twice the effort, moved 3 of 97 barriers by over 0.1 eV. VASP, on the same structures, came within 0.02 eV of 18 r²SCAN barriers of closed-shell defects in hosts with a gap, on average, and 0.11 at worst.", "migration_barrier_eV": {"r2SCAN": 0.55, "HSE06": 0.56}, "r2SCAN_barrier_is_for_travel": "along [0 0 1]", "directions": {"about": "These are r²SCAN's as relaxed, and those by extent count from form A. Directions and planes are in the conventional cell, and stand for their equivalents, which together may span more dimensions than one path does. All but the lowest had a lighter search, and so are upper bounds.", "r2SCAN_barriers_by_extent_of_travel_eV": {"along [0 0 1]": 0.55, "in all three dimensions": 2.12}}, "path": {"about": "Structures and energies here are r²SCAN's as relaxed, before the final single points, and energies count from form A. A letter stands for all of a form's copies by symmetry, and a hop may be taken either way. Up to five of the lowest forms are listed, with those on the path. Other atoms than those named may lie well off their sites.", "forms": {"A": {"r2SCAN_energy_eV": 0.0, "is": "Al between the sites. Nearest to the guest are 6 O at 1.81 to 1.94 Å."}, "B": {"r2SCAN_energy_eV": 0.84, "is": "Al between the sites. Nearest to the guest are 6 O at 1.73 to 2.08 Å."}, "C": {"r2SCAN_energy_eV": 1.92, "is": "Al between the sites. Nearest to the guest are 6 O at 1.71 to 2.03 Å."}}, "hops": [{"hop": 1, "between": ["A", "A"], "largest_moves": "Al by 1.5 Å", "r2SCAN_energies_along_it_eV": [0.0, 0.32, 0.55, 0.32, 0.0], "is_the_highest": true}], "a_sequence_of_hops_that_repeats": [1], "at_the_highest_saddle": "Nearest to the guest are 4 O at 1.74 to 1.78 Å."}, "r2SCAN_as_relaxed_by_sites_in_the_supercell_eV": {"96": 0.55, "324": 0.55, "96, for the larger cell's form and saddle": 0.55}, "structures": {"about": "The cells are the host's r²SCAN ones. The atoms are those within 4.5 Å of the guest, in Å from it, as r²SCAN relaxed them. The saddle needn't lie beside the lowest form.", "space_group": "I4_1/amd (141)", "conventional_cell_ang": [[6.582, 0.0, 0.0], [0.0, 6.582, 0.0], [0.0, 0.0, 5.971]], "supercell_ang": [[-9.872, 9.872, 8.957], [9.872, -9.872, 8.957], [9.872, 9.872, -8.957]], "lowest_form": ["Al 0.00 0.00 0.00", "O -1.77 -0.25 -0.31", "O 1.77 -0.25 0.31", "O -0.38 1.51 1.12", "O 0.38 1.51 -1.12", "O -0.33 -1.29 1.42", "O 0.33 -1.29 -1.42", "Si -1.79 -1.58 0.73", "Si 1.79 -1.58 -0.74", "Hf -1.85 1.95 -0.84", "Hf 1.85 1.95 0.84", "O 1.71 0.59 2.64", "O -1.71 0.59 -2.65", "Si -1.63 1.73 2.22", "Hf 1.73 -1.53 2.29", "Si 1.63 1.73 -2.22", "Hf -1.73 -1.53 -2.29", "O 1.80 -2.73 0.36", "O -1.80 -2.73 -0.37", "O -2.83 1.83 1.13", "O 2.83 1.83 -1.13", "O -1.66 0.53 3.30", "O 1.66 0.53 -3.30", "O -2.85 -1.54 1.90", "O 2.85 -1.54 -1.91", "O -1.60 3.88 -0.32", "O 1.60 3.88 0.32", "O 0.41 -1.48 4.08", "O -0.41 -1.48 -4.08", "O 1.67 3.02 2.67", "O -1.67 3.02 -2.67", "O -3.80 1.83 -1.19", "O 3.80 1.83 1.18", "O 3.74 -1.47 1.83", "O -3.74 -1.47 -1.84", "Hf -1.72 -1.50 3.84", "Hf 1.72 -1.50 -3.84", "Si 1.67 1.79 3.75", "Si -1.66 1.79 -3.75"], "highest_saddle": ["Al 0.00 0.00 0.00", "O 1.64 -0.33 -0.48", "O -0.33 1.64 0.48", "O -0.34 -1.48 0.93", "O -1.48 -0.34 -0.93", "Si -1.73 -1.73 0.00", "O 0.49 1.65 -1.82", "O 1.65 0.49 1.82", "Hf 1.95 1.95 0.00", "Si 1.75 -1.65 -1.53", "Si -1.65 1.75 1.53", "Hf 1.86 -1.68 1.59", "Hf -1.69 1.86 -1.59", "O 0.48 -1.60 -2.52", "O -1.60 0.48 2.52", "O 1.78 -2.77 -0.38", "O -2.77 1.78 0.38", "O -1.64 -2.82 -1.13", "O -2.82 -1.64 1.13", "O -1.58 0.52 -3.36", "O 0.52 -1.58 3.36", "Si 1.69 1.71 -2.96", "Si 1.71 1.69 2.96", "Hf -1.58 -1.62 -3.07", "Hf -1.62 -1.58 3.07", "O 2.94 1.77 -1.90", "O 1.77 2.94 1.90", "O 2.96 -1.57 -2.57", "O -1.57 2.96 2.57", "O 3.82 -1.54 1.07", "O -1.54 3.82 -1.07", "O 3.87 1.73 0.43", "O 1.73 3.87 -0.43", "O 1.71 0.49 -4.02", "O 0.49 1.71 4.02", "O 1.73 -3.67 1.93", "O -3.67 1.73 -1.93"]}, "warnings_in_any_run_including_those_set_aside": {"cutoff_below_recommended": "The cutoff of 420 eV is below the recommended 500 eV.", "changed_orbitals": "An atom's p, d or f electrons moved to other orbitals or atoms between two SCF runs.", "neb_end_point": "The first end point is at least 0.951 eV higher than another geometry on the same side of the energy maximum, so the barrier from this end point is underestimated.", "lost_moment": "An atom or the cell lost its initial magnetic moment."}, "run_times": ["a first look at one charge, with several r²SCAN relaxations side by side, in our DFT code (97 atoms): 242 s on 16 vCPUs (AMD EPYC).", "a stretch of the search, which is many r²SCAN relaxations and elastic bands, in our DFT code, 2 runs (97 to 325 atoms): 2,450 to 4,121 s each on 16 vCPUs (AMD EPYC).", "r²SCAN single point, in our DFT code, 2 runs (97 atoms): 25 to 29 s each on 16 vCPUs (AMD EPYC).", "r²SCAN single point, at the higher cutoff and on the finer mesh, in our DFT code, 2 runs (325 atoms): 140 to 146 s each on 16 vCPUs (AMD EPYC).", "relaxations in r²SCAN and then in HSE06, in our DFT code (97 atoms): 106 s on 16 vCPUs (AMD EPYC).", "elastic bands in r²SCAN and then in HSE06, with their ends' relaxations, in our DFT code (97 atoms): 321 s on 16 vCPUs (AMD EPYC).", "HSE06 single point, in our DFT code (97 atoms): 79 s on 16 vCPUs (AMD EPYC).", "r²SCAN single points that test a closed shell against spin-polarised states, in our DFT code, 3 runs (97 to 325 atoms): 63 to 358 s each on 16 vCPUs (AMD EPYC)."]}